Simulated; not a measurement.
{"formula": "Li2CoSnO4", "space_group": "C2", "property": "orbital make-up of the electronic states", "method": {"name": "r²SCAN+U (U = 2.3 eV on Co), with Löwdin's projections of the states", "program": "our DFT code", "known_error": "In our tests on eleven compounds of Cr to Ni, VASP's U, which acts on other orbitals than our DFT code's, gave the d states 1 to 9 points more of the valence edge, in one made the lowest empty state another band's, and moved the d states' centre up by up to 0.4 eV and the anion's p down by up to 0.6 in the five where those were compared, while another choice of orbitals often changes a share by 10 to 60% of itself."}, "notes": ["Our DFT code projects the states on free atoms' orbitals, made orthogonal by Löwdin's method, and our own script averages over energy, so counts and shares are approximate.", "A shell's centre is the mean energy of the middle 80% of its filled states, over all its element's atoms, and its marks are the means around their 10% and 90% points. Its count includes its share of the bonds, so a formally empty shell has one too.", "What a shell has below the lowest energy that is counted, as in the 2s bands of N, O and F, is left out, so its count can be short.", "Energies are from the valence-band top, and states are counted down to −12 eV, or −17 for Sn 5s. A shell may have gaps between its marks, so its centre is a mean and needn't be a level. Weight in a distant band can pull a mark far out, and the centre too.", "The U lowers the filled states of the shell that it acts on and raises the empty ones, so these figures depend on its size.", "The shares of the highest filled and the lowest empty state are means over any states that are degenerate with them. Those within 0.3 eV can differ, since a flatter band nearby can outweigh that state.", "These states are calculated without spin–orbit coupling, which would split Sn 5p.", "The remaining notes are on the crystal's structure and ground state.", "In our tests on oxides, the gap in r²SCAN with a U missed measured ones by 0.5 eV on average, and was about as often too wide as too narrow.", "r²SCAN+U can choose the wrong magnetic order, or give one to a crystal that really has none.", "With a U, an order of the d orbitals can distort a crystal far more than it really does."], "caution": "Some of these results are doubtful; see the notes after them.", "values": {"filled_shells": {"Co 3d": {"electrons_per_atom": 7.2, "centre_eV": -2.48, "lower_mark_eV": -5.1, "upper_mark_eV": -0.2}, "Sn 5s": {"electrons_per_atom": 0.6, "centre_eV": -7.27, "lower_mark_eV": -8.6, "upper_mark_eV": -3.7}, "Sn 5p": {"electrons_per_atom": 0.9, "centre_eV": -5.04, "lower_mark_eV": -6.8, "upper_mark_eV": -2.8}, "O 2p": {"electrons_per_atom": 5.2, "centre_eV": -3.17, "lower_mark_eV": -5.8, "upper_mark_eV": -1.3}}, "shares_within_0.3_eV_of_the_valence_band_top_percent": {"Co 3d": 65, "O 2p": 33, "the rest": 2}, "shares_within_0.3_eV_of_the_conduction_band_bottom_percent": {"Sn 5s": 29, "O 2p": 24, "Sn 5p": 1, "the rest": 46}, "shares_of_the_highest_filled_state_percent": {"Co 3d": 53, "O 2p": 45, "the rest": 2}, "shares_of_the_lowest_empty_state_percent": {"Sn 5s": 27, "O 2p": 21, "the rest": 51}}, "structure": {"cell": {"a": 5.905, "b": 5.908, "c": 5.34, "beta": 123.4}, "sites": [["Li", "2a", 0, 0, 0], ["Li", "2b", 0, 0.7509, 0.5], ["Co", "2a", 0, 0.5009, 0], ["Sn", "2b", 0, 0.2498, 0.5], ["O", "4c", 0.2288, 0.2533, 0.9549], ["O", "4c", 0.2447, 0.4996, 0.4879]], "relaxed_in": "r²SCAN+U (U = 2.3 eV on Co)", "starting_structure": "a calculated one from the Alexandria database"}, "ground_state": {"method": "r²SCAN+U", "program": "our DFT code", "energy_above_hull_meV_per_atom": 13, "magnetic_order": "antiferromagnetic"}, "notes_on_the_results": {"notes": ["The rest of the states lies in shells that aren't named, such as most elements' outer s, or in no orbital, as between the atoms. At the conduction-band bottom it is so large that the named shells are a poor description. Most metals' empty p shells aren't projected on, so their neighbours' counts and shares take in part of that weight.", "The remaining notes are on the crystal's structure and ground state.", "The crystal's structure is within 0.1 Å of space group I-4m2.", "The crystal's relaxation began in space group I-4m2 with 8 atoms in the primitive cell, and didn't keep that symmetry.", "The electrons with a U may settle in several states, and this is the lowest that a search found in this cell."]}, "run_times": {"this_property": ["Our DFT code, r²SCAN+U single point with density of states (16 atoms, 5×5×5 k-mesh, 1,210-point k-mesh for the density of states, spin-polarised): 2.7 min on 16 vCPUs (Intel Xeon)."]}}